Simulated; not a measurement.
{"series": "One O atom in each repeat of the asymmetric 31° boundary (-5 -3 4)/(-3 2 1) of CuAl2 (θ phase)", "what_changes": "its site, of which the three lowest are chosen and the rest sampled", "about": "These values are gathered from the members' own records, and the series may have further members that aren't given here. A pair of members is compared in the methods that have both. The methods disagree on it if two put it in opposite orders, each by more than any stated margin, and it's otherwise too close to tell if one is within that margin. Signs are counted likewise. A percentage is null where the mean size is within the margin. Agreement between methods doesn't show that they're right.", "quantities": [{"quantity": "the added specific resistance at 300 K, in fΩ m²", "methods_and_checks": ["Plane-wave DFT, of one flat boundary in a small repeat, which r²SCAN relaxed from learned potentials' proposals. Clean, it has about 1.0 fΩ m² in r²SCAN. A resistance is from the Landauer transmission, and leaves out the perfect crystals' ballistic one. We found no usable measurement of what a known amount of an impurity adds to a boundary's resistance. On elemental metals' clean boundaries this method missed its lab check, as in earlier studies, since real polycrystals resisted up to several times as much. These energies haven't been compared with measurements."], "members": [{"member": "number 1 of a learned potential's 88 sites", "r²SCAN": 0.065, "PBEsol": 0.07, "LAK": 0.063}, {"member": "number 2 of a learned potential's 88 sites", "r²SCAN": 0.061, "PBEsol": 0.059, "LAK": 0.061}, {"member": "number 3 of a learned potential's 88 sites", "r²SCAN": 0.08, "PBEsol": 0.075, "LAK": 0.082}, {"member": "number 12 of a learned potential's 88 sites", "r²SCAN": 0.053, "PBEsol": 0.053, "LAK": 0.053}, {"member": "number 29 of a learned potential's 88 sites", "r²SCAN": 0.042, "PBEsol": 0.039, "LAK": 0.044}, {"member": "number 46 of a learned potential's 88 sites", "r²SCAN": 0.083, "PBEsol": 0.083, "LAK": 0.086}, {"member": "number 63 of a learned potential's 88 sites", "r²SCAN": 0.115, "PBEsol": 0.113, "LAK": 0.116}, {"member": "number 80 of a learned potential's 88 sites", "r²SCAN": 0.072, "PBEsol": 0.068, "LAK": 0.072}], "agreement": {"margin": 0.02, "all methods": {"on_each_member's_sign": {"agree": 8, "disagree": 0}, "on_each_pair's_order": {"agree": 13, "disagree": 0, "too_close_to_tell": 15}}, "PBEsol against r²SCAN": {"on_each_member's_sign": {"agree": 8, "disagree": 0}, "on_each_pair's_order": {"agree": 14, "disagree": 0, "too_close_to_tell": 14}, "mean_difference": -0.00137, "mean_absolute_difference_as_percent_of_the_mean_size": 3.7, "mean_absolute_difference_in_changes_between_members_as_percent_of_their_mean_size": 13.7}, "LAK against r²SCAN": {"on_each_member's_sign": {"agree": 8, "disagree": 0}, "on_each_pair's_order": {"agree": 13, "disagree": 0, "too_close_to_tell": 15}, "mean_difference": 0.00075, "mean_absolute_difference_as_percent_of_the_mean_size": 1.8, "mean_absolute_difference_in_changes_between_members_as_percent_of_their_mean_size": 7.2}}}, {"quantity": "the segregation energy from the bulk, in eV for each guest, which favours the boundary if negative", "methods_and_checks": ["Plane-wave DFT, of one flat boundary in a small repeat, which r²SCAN relaxed from learned potentials' proposals. Clean, it has about 1.0 fΩ m² in r²SCAN. A resistance is from the Landauer transmission, and leaves out the perfect crystals' ballistic one. We found no usable measurement of what a known amount of an impurity adds to a boundary's resistance. On elemental metals' clean boundaries this method missed its lab check, as in earlier studies, since real polycrystals resisted up to several times as much. These energies haven't been compared with measurements."], "members": [{"member": "number 1 of a learned potential's 88 sites", "r²SCAN": -0.32, "PBEsol": -0.23, "RPBE": -0.31}, {"member": "number 2 of a learned potential's 88 sites", "r²SCAN": -0.02, "PBEsol": -0.04, "RPBE": -0.04}, {"member": "number 3 of a learned potential's 88 sites", "r²SCAN": 0.07, "PBEsol": 0.04, "RPBE": 0.02}, {"member": "number 12 of a learned potential's 88 sites", "r²SCAN": 0.28, "PBEsol": 0.19, "RPBE": 0.19}, {"member": "number 29 of a learned potential's 88 sites", "r²SCAN": 0.81, "PBEsol": 0.77, "RPBE": 0.7}, {"member": "number 46 of a learned potential's 88 sites", "r²SCAN": 1.04, "PBEsol": 1.12, "RPBE": 0.93}, {"member": "number 63 of a learned potential's 88 sites", "r²SCAN": 1.3, "PBEsol": 1.17, "RPBE": 1.06}, {"member": "number 80 of a learned potential's 88 sites", "r²SCAN": 1.73, "PBEsol": 1.6, "RPBE": 1.47}], "agreement": {"margin": 0.1, "all methods": {"on_each_member's_sign": {"agree": 6, "disagree": 0, "too_close_to_tell": 2}, "on_each_pair's_order": {"agree": 26, "disagree": 0, "too_close_to_tell": 2}}, "PBEsol against r²SCAN": {"on_each_member's_sign": {"agree": 6, "disagree": 0, "too_close_to_tell": 2}, "on_each_pair's_order": {"agree": 26, "disagree": 0, "too_close_to_tell": 2}, "mean_difference": -0.0338, "mean_absolute_difference_as_percent_of_the_mean_size": 11.0, "mean_absolute_difference_in_changes_between_members_as_percent_of_their_mean_size": 11.5}, "RPBE against r²SCAN": {"on_each_member's_sign": {"agree": 6, "disagree": 0, "too_close_to_tell": 2}, "on_each_pair's_order": {"agree": 27, "disagree": 0, "too_close_to_tell": 1}, "mean_difference": -0.109, "mean_absolute_difference_as_percent_of_the_mean_size": 16.0, "mean_absolute_difference_in_changes_between_members_as_percent_of_their_mean_size": 13.1}}}]}